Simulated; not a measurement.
{"formula": "Ni2SiO4", "space_group": "Fd-3m", "property": "the elastic constants, and the bulk, shear and Young's moduli", "method": {"name": "small strains, starting from the crystal as relaxed in PBE+D3", "program": "our DFT code", "run_in": "PBE+D3", "as_run": ["Our DFT code strained the relaxed crystal, in PBE+D3."], "in_general": "The cell is strained slightly along each independent direction, its atoms are relaxed, and the elastic constants are read from the stresses, in the ground state's own method and magnetic order. The moduli are Hill's means for a dense polycrystal at 0 K. They say how a perfect crystal gives at first, and nothing of when it yields or breaks. Our DFT code, VASP or ABINIT gives the forces and stresses, and our own scripts fit the constants to them. Outside our DFT code they also relax the atoms, and they correct VASP's stress for its cutoff."}, "notes": ["Our DFT code strained the relaxed crystal, in PBE+D3."], "caution": "Some of these results are doubtful; see the notes after them.", "values": {"bulk_modulus_in_GPa": 220, "shear_modulus_in_GPa": 89, "Young's_modulus_in_GPa": 236}, "structure": {"origin_choice": 2, "cell": {"a": 8.077}, "sites": [["Ni", "16c", 0, 0, 0], ["Si", "8b", 0.375, 0.375, 0.375], ["O", "32e", 0.256, 0.256, 0.256]], "relaxed_in": "PBE+D3", "starting_structure": "a measured one from the Crystallography Open Database"}, "notes_on_the_results": {"notes": ["Elastic constants in GPa (atoms relaxed under strains of about 1%, averaged over magnetic domains): C₁₁ = 348, C₁₂ = 155, C₄₄ = 85.2.", "A polycrystal, by Hill's mean: bulk modulus 220 GPa, shear modulus 89.5 GPa, Young's modulus 236 GPa, Poisson's ratio 0.32."], "on_the_method": {"caveats": ["D3's coefficients change steeply with this crystal's size, which may have given it a false cell, energy, modulus or magnetic order."]}}, "run_times": {"this_calculation": ["Our DFT code, PBE+D3 relaxation in a fixed cell for the elastic constants, 5 runs (28 atoms, 72 k-points, spin-polarised): from 23 s (3 steps) to 2.1 min (5 steps) on 16 vCPUs, summing to 4.7 min."]}}